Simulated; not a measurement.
{"material": "amorphous SiO₂/largely crystalline HfO₂ with an oxide layer of 50% Ca and 50% V", "family": "dipole layers between amorphous silica and largely crystalline hafnia", "design": {"dopant": "V", "codopant": "Ca", "share": 50}, "added_cations_1e14_per_cm2": {"Ca": 3.63, "V": 3.63}, "method": "Learned potentials made this structure. NEP89 quenched the two films, and PET-MAD relaxed them, and then, with every mass set to 25 u, melted the middle of the stack at 5000 K, held it at 3200 K for 4.5 ps, cooled it to 1400 K in 9 ps and then to 100 K, and relaxed it. r²SCAN at 500 eV (PAW, Γ point, dipole correction) then relaxed it for up to 12 steps, towards 0.12 eV/Å. Atoms tagged 0 stayed where the potentials put them, and those tagged 2 moved as one body. The undoped stacks' and crystalline oxides' values were calculated beforehand in the DFT code, with the same PAW files. A threshold shift is the vacuum step of a blank, which is the same stack with a layer of HfO₂, less this stack's.", "check_against_measurements": "This method missed its check: for six elements, differences between mean shifts were 0.32 V off, where 0.25 was allowed and predicting no change gives 0.44. That supports a large change's direction, and not its size. The other quantities are unchecked. No measured shift was compared for Ca. No measured shift was compared for V.", "limits": "There is no silicon channel, gate metal or fixed charge, and the layer was put at the interface by hand. The potentials have no explicit long-range electrostatics. PET-MAD's energies favour large dipoles more than r²SCAN's do, so it probably exaggerates differences between layers. The slab's free faces can set its gap. The melt's height is fixed by an assumed volume for each oxide, which the added thickness mostly repeats.", "note": "This is one small glass. Its step scatters from glass to glass by 0.6 to 1.2 V, depending on the layer, so only the mean of many is a prediction. A state's shares are as the DFT code divides it among the atoms, and another division would give other shares.", "zero_of_the_shifts": "The blank only adds HfO₂ to HfO₂, which should shift nothing, yet its vacuum step lies 0.26 ± 0.05 V from that of the stack with no layer, for an unknown cause. So the zero of these shifts is unsure by about that much, and those from the blank were mostly more negative than the measured ones.", "threshold_shift_of_all_cells_V": {"mean": -0.454, "standard_error": 0.074, "cells": 126, "mean_from_the_stack_with_no_layer": -0.197}, "r2SCAN": {"vacuum_step_hafnia_less_silica_eV": -2.547, "slab_gap_eV": 1.104, "highest_filled_state_shares": {"O": 0.94, "Si": 0.04, "Hf": 0.0, "V": 0.0, "Ca": 0.02}, "lowest_empty_state_shares": {"O": 0.28, "Si": 0.0, "Hf": 0.03, "V": 0.68, "Ca": 0.0}, "threshold_shift_V": 0.93, "largest_force_left_eV_per_angstrom": 0.103, "dopants": {"Ca": {"effective_coordination_number": 5.14, "oxygen_bond_angstrom": 2.397, "share_of_its_oxygens_on_Si": 0.41, "share_of_its_oxygens_on_Hf": 0.68}, "V": {"effective_coordination_number": 3.91, "oxygen_bond_angstrom": 1.726, "share_of_its_oxygens_on_Si": 0.06, "share_of_its_oxygens_on_Hf": 0.81}}, "Si_O_Si_bridges": 43, "oxygens_on_one_Si": 9, "O_O_bonds": 0}, "structure_from_the_learned_potentials": {"cell_angstrom": [10.5, 10.5, 29.0], "elements": "O O O O Si O Si O O O O O Si O O Si Si Si O Si Si O O O Si O Si O O Si O O O Si O O O O O Si Si O O Si O O O O O Si Si O O O O O O Si Si O Si O O O Si Si O O Si O O Si O O Hf Hf O O O O O O O O O Hf Hf O Hf O Hf Hf Hf Hf O O Hf O Hf O O O O O O O O Hf Hf O Hf Hf Hf O O O Hf O O O O O O Hf O Hf O O O O O O Hf Hf O O O Hf O O O O Hf Hf V O O O Ca O V O V O O O O Ca V Ca O O O O Ca O", "tags": "1011000011011110101110010000111011011111000100010111010000001110010100101121121211222112121112222122121112122222112222212112111112122121111222121111111111111111111111", "positions_angstrom": [[4.066, 7.854, 10.446], [8.443, 6.073, 7.681], [3.403, 3.419, 12.053], [4.928, 9.936, 11.702], [9.724, 2.888, 8.163], [2.887, 0.908, 7.867], [4.263, 3.494, 6.835], [10.034, 6.24, 5.671], [0.788, 9.067, 10.029], [10.11, 9.424, 12.369], [4.219, 4.968, 6.168], [9.874, 6.416, 10.115], [3.375, 1.861, 9.093], [4.37, 5.346, 10.506], [6.996, 6.693, 12.124], [7.697, 0.242, 5.692], [1.842, 3.044, 11.505], [8.454, 5.959, 6.048], [6.676, 1.309, 11.313], [0.777, 5.997, 10.852], [5.054, 6.682, 14.15], [3.634, 6.554, 8.03], [2.22, 6.694, 5.865], [8.203, 2.39, 12.997], [1.938, 1.7, 6.781], [7.77, 4.581, 5.458], [6.352, 8.117, 5.952], [4.83, 7.526, 5.808], [7.672, 5.097, 9.986], [5.692, 0.255, 10.556], [6.215, 3.964, 11.849], [3.028, 2.708, 6.079], [8.905, 8.835, 8.882], [8.973, 5.523, 9.098], [8.655, 2.882, 6.975], [9.301, 1.95, 9.389], [4.58, 7.921, 13.198], [1.542, 8.19, 15.971], [2.205, 2.283, 10.102], [6.696, 2.404, 12.471], [7.491, 9.409, 8.335], [9.236, 10.458, 5.249], [0.541, 7.594, 7.766], [0.861, 8.741, 11.677], [6.641, 9.567, 5.22], [3.904, 3.24, 8.427], [10.012, 4.357, 8.797], [6.63, 9.851, 9.632], [6.643, 8.289, 7.535], [3.562, 6.525, 9.66], [4.53, 4.55, 11.905], [2.414, 9.095, 12.098], [7.672, 0.173, 7.326], [0.744, 7.11, 12.054], [0.144, 10.117, 7.534], [0.609, 8.67, 5.365], [5.844, 3.1, 6.664], [0.024, 8.908, 8.614], [0.727, 7.261, 6.166], [7.322, 1.73, 5.14], [7.482, 5.31, 11.577], [1.083, 4.512, 11.371], [1.99, 6.351, 9.871], [1.306, 0.767, 5.608], [0.179, 10.134, 5.903], [3.966, 8.653, 11.873], [0.671, 2.4, 7.581], [4.006, 6.7, 15.429], [3.73, 6.478, 6.432], [7.495, 7.1, 5.406], [4.619, 1.114, 9.758], [7.357, 3.101, 6.046], [4.511, 5.595, 20.242], [3.7, 3.48, 18.696], [7.34, 7.146, 23.432], [9.15, 2.43, 18.581], [0.637, 3.297, 18.733], [8.488, 1.896, 23.86], [5.343, 7.805, 17.837], [8.814, 3.648, 22.047], [9.016, 5.58, 15.094], [9.793, 8.93, 20.233], [3.238, 5.392, 23.857], [0.84, 3.643, 21.854], [0.801, 8.896, 23.812], [6.669, 0.78, 19.784], [9.152, 3.856, 14.125], [8.489, 8.894, 23.86], [5.647, 4.041, 19.459], [6.089, 3.648, 21.847], [2.144, 3.25, 19.988], [2.738, 7.066, 20.056], [0.75, 10.345, 19.698], [7.34, 3.646, 23.433], [3.244, 8.9, 23.856], [6.048, 8.898, 23.801], [4.68, 8.898, 22.326], [8.986, 4.521, 17.781], [9.932, 8.897, 22.338], [3.243, 1.897, 23.856], [9.729, 5.685, 20.133], [3.559, 3.646, 22.039], [7.477, 3.482, 15.431], [8.793, 4.892, 12.45], [2.369, 2.185, 16.494], [3.564, 7.147, 22.047], [3.445, 10.033, 16.959], [4.679, 1.898, 22.326], [7.343, 0.145, 23.433], [0.799, 1.898, 23.814], [9.931, 1.897, 22.339], [2.093, 3.645, 23.437], [3.791, 1.218, 17.872], [7.973, 7.23, 17.571], [8.812, 7.149, 22.042], [6.043, 5.397, 23.804], [2.093, 7.146, 23.437], [6.09, 7.145, 21.845], [0.842, 7.149, 21.853], [6.93, 6.171, 19.67], [3.563, 0.149, 22.04], [8.24, 0.616, 18.49], [5.552, 0.292, 18.304], [2.098, 0.146, 23.438], [2.327, 1.244, 19.363], [8.749, 7.317, 19.506], [7.321, 2.777, 19.447], [10.086, 1.621, 20.214], [5.01, 2.014, 20.221], [0.795, 5.401, 23.805], [5.948, 4.724, 17.591], [8.486, 5.399, 23.856], [4.677, 5.396, 22.328], [7.563, 5.574, 16.568], [6.047, 1.899, 23.8], [7.095, 8.809, 19.656], [1.982, 8.834, 19.841], [3.448, 8.072, 16.782], [10.002, 2.162, 16.721], [8.816, 0.146, 22.047], [0.842, 0.145, 21.857], [6.091, 0.146, 21.847], [0.315, 5.308, 18.375], [9.927, 5.4, 22.332], [6.282, 2.16, 15.358], [4.987, 2.364, 16.445], [6.492, 6.604, 14.915], [4.503, 8.407, 20.223], [3.742, 4.665, 16.728], [4.618, 5.34, 13.304], [5.87, 7.586, 19.472], [0.519, 3.323, 14.62], [0.922, 3.021, 16.254], [9.328, 8.732, 15.755], [6.966, 0.71, 15.612], [2.859, 6.747, 18.077], [0.856, 2.116, 12.292], [8.78, 7.377, 13.507], [0.122, 8.592, 16.79], [7.28, 9.472, 17.126], [1.789, 5.26, 19.876], [1.347, 4.695, 16.691], [10.413, 7.301, 18.062], [0.333, 10.011, 17.724], [9.649, 1.073, 11.368], [5.641, 2.202, 13.683]]}, "structure_after_r2SCAN": {"cell_angstrom": [10.5, 10.5, 29.0], "elements": "O O O O Si O Si O O O O O Si O O Si Si Si O Si Si O O O Si O Si O O Si O O O Si O O O O O Si Si O O Si O O O O O Si Si O O O O O O Si Si O Si O O O Si Si O O Si O O Si O O Hf Hf O O O O O O O O O Hf Hf O Hf O Hf Hf Hf Hf O O Hf O Hf O O O O O O O O Hf Hf O Hf Hf Hf O O O Hf O O O O O O Hf O Hf O O O O O O Hf Hf O O O Hf O O O O Hf Hf V O O O Ca O V O V O O O O Ca V Ca O O O O Ca O", "tags": "1011000011011110101110010000111011011111000100010111010000001110010100101121121211222112121112222122121112122222112222212112111112122121111222121111111111111111111111", "positions_angstrom": [[3.851, 8.049, 10.282], [8.443, 6.073, 7.681], [3.327, 3.542, 12.025], [4.84, 10.073, 11.62], [9.724, 2.888, 8.163], [2.887, 0.908, 7.867], [4.263, 3.494, 6.835], [10.034, 6.24, 5.671], [0.783, 9.07, 10.014], [9.986, 9.404, 12.302], [4.219, 4.968, 6.168], [9.811, 6.413, 10.136], [3.37, 1.872, 9.08], [4.332, 5.538, 10.55], [6.884, 6.808, 11.935], [7.697, 0.242, 5.692], [1.796, 3.057, 11.494], [8.454, 5.959, 6.048], [6.676, 1.386, 11.267], [0.73, 5.992, 10.842], [4.824, 6.895, 13.997], [3.634, 6.554, 8.03], [2.22, 6.694, 5.865], [8.047, 2.535, 13.039], [1.938, 1.7, 6.781], [7.77, 4.581, 5.458], [6.352, 8.117, 5.952], [4.83, 7.526, 5.808], [7.63, 5.067, 9.923], [5.705, 0.322, 10.496], [6.118, 4.076, 11.779], [3.028, 2.708, 6.079], [8.903, 8.83, 8.882], [8.956, 5.508, 9.086], [8.655, 2.882, 6.975], [9.304, 1.962, 9.398], [4.426, 8.017, 12.944], [1.191, 8.662, 15.59], [2.223, 2.275, 10.116], [6.593, 2.519, 12.385], [7.491, 9.409, 8.335], [9.236, 10.458, 5.249], [0.541, 7.594, 7.766], [0.789, 8.772, 11.645], [6.641, 9.567, 5.22], [3.904, 3.24, 8.427], [10.012, 4.357, 8.797], [6.65, 9.857, 9.649], [6.643, 8.289, 7.535], [3.475, 6.611, 9.628], [4.451, 4.665, 11.894], [2.295, 9.267, 12.073], [7.672, 0.173, 7.326], [0.76, 7.141, 12.018], [0.144, 10.117, 7.534], [0.609, 8.67, 5.365], [5.844, 3.1, 6.664], [0.024, 8.908, 8.614], [0.727, 7.261, 6.166], [7.322, 1.73, 5.14], [7.384, 5.399, 11.482], [0.978, 4.493, 11.35], [1.925, 6.307, 9.83], [1.306, 0.767, 5.608], [0.179, 10.134, 5.903], [3.814, 8.835, 11.703], [0.671, 2.4, 7.581], [3.715, 7.031, 15.198], [3.73, 6.478, 6.432], [7.495, 7.1, 5.406], [4.68, 1.168, 9.648], [7.357, 3.101, 6.046], [4.091, 6.138, 19.858], [3.27, 3.974, 18.425], [6.872, 7.647, 23.042], [8.712, 2.907, 18.135], [0.241, 3.731, 18.17], [8.02, 2.397, 23.47], [4.977, 8.221, 17.527], [8.346, 4.149, 21.657], [8.748, 5.862, 14.989], [9.336, 9.44, 19.86], [2.77, 5.894, 23.467], [0.372, 4.144, 21.464], [0.333, 9.397, 23.422], [6.318, 1.227, 19.438], [8.908, 4.048, 14.183], [8.021, 9.395, 23.47], [5.225, 4.512, 19.129], [5.621, 4.149, 21.457], [1.634, 3.719, 19.589], [2.245, 7.6, 19.695], [0.283, 10.856, 19.309], [6.872, 4.147, 23.043], [2.776, 9.401, 23.466], [5.58, 9.399, 23.411], [4.212, 9.399, 21.937], [8.54, 4.981, 17.577], [9.464, 9.398, 21.948], [2.775, 2.398, 23.466], [9.321, 6.165, 19.788], [3.091, 4.147, 21.649], [7.005, 3.903, 15.257], [8.633, 4.999, 12.431], [2.029, 2.652, 16.287], [3.096, 7.648, 21.657], [3.056, 10.466, 16.772], [4.211, 2.399, 21.936], [6.875, 0.646, 23.043], [0.331, 2.399, 23.425], [9.463, 2.398, 21.949], [1.625, 4.146, 23.047], [3.459, 1.641, 17.68], [7.608, 7.678, 17.301], [8.344, 7.65, 21.652], [5.575, 5.898, 23.414], [1.625, 7.647, 23.047], [5.622, 7.646, 21.455], [0.374, 7.65, 21.463], [6.51, 6.58, 19.358], [3.095, 0.65, 21.65], [7.906, 1.052, 18.154], [5.224, 0.673, 17.99], [1.63, 0.647, 23.048], [1.894, 1.724, 19.08], [8.318, 7.782, 19.199], [6.909, 3.219, 19.054], [9.685, 2.205, 19.818], [4.6, 2.432, 19.803], [0.327, 5.902, 23.415], [5.529, 5.165, 17.282], [8.018, 5.9, 23.466], [4.209, 5.897, 21.939], [7.179, 6.002, 16.325], [5.579, 2.4, 23.41], [6.653, 9.226, 19.373], [1.519, 9.38, 19.556], [3.08, 8.527, 16.412], [9.461, 2.915, 16.114], [8.348, 0.647, 21.657], [0.374, 0.646, 21.467], [5.623, 0.647, 21.457], [-0.117, 5.8, 17.986], [9.459, 5.901, 21.942], [5.923, 2.525, 15.178], [4.596, 2.752, 16.231], [6.247, 6.998, 14.749], [4.038, 8.891, 19.84], [3.409, 4.995, 16.344], [4.527, 5.427, 13.326], [5.423, 7.992, 19.173], [0.433, 3.825, 14.32], [0.646, 3.549, 15.978], [8.968, 9.126, 15.432], [6.704, 1.149, 15.512], [2.426, 7.335, 17.747], [0.88, 2.074, 12.299], [8.644, 7.569, 13.27], [-0.219, 9.067, 16.434], [6.901, 9.841, 16.835], [1.335, 5.736, 19.462], [1.05, 5.237, 16.367], [10.069, 7.806, 17.735], [-0.049, 10.534, 17.32], [9.598, 1.155, 11.392], [5.412, 2.34, 13.484]]}, "run_times": ["melt and quench of 2 cells with the learned potential PET-MAD, 64 runs (166 atoms): 2,355 to 5,177 s each on 4 vCPUs (AMD EPYC, Intel Xeon).", "r²SCAN relaxation, 128 runs (166 atoms): 123 to 894 s each on 16 vCPUs (AMD EPYC, Intel Xeon).", "HSE06 single point, 4 runs (166 atoms): 862 to 1,132 s each on 16 vCPUs (Intel Xeon)."]}